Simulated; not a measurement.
{"formula": "VWNiIr", "space_group": "Pmmm", "property": "electric field gradients and quadrupole couplings", "method": {"name": "r²SCAN", "program": "our DFT code", "known_error": "These runs use's own PAW data, which differ from the ground state's."}, "notes": ["The gradients are for atoms at rest. Vzz is the tensor's principal value of largest size. A coupling is the size of eQVzz/h, for the isotope's tabulated quadrupole moment Q (Stone, IAEA, INDC(NDS)-0833, 2021).", "Spin–orbit coupling is left out, which can move the gradients at and beside W and Ir. In our tests it moved some heavy elements' by next to nothing, and Bi's in Bi₂Se₃ by over half.", "We haven't compared a gradient at W with measurement, so the known error doesn't cover it."], "caution": "Some of these results are doubtful; see the notes after them.", "structure": {"cell": {"a": 3.676, "b": 3.77, "c": 3.839}, "sites": [["V", "1a", 0, 0, 0], ["W", "1f", 0.5, 0.5, 0], ["Ni", "1g", 0, 0.5, 0.5], ["Ir", "1d", 0.5, 0, 0.5]], "relaxed_in": "r²SCAN", "starting_structure": "a calculated one from the Alexandria database"}, "values": {"sites": {"V": {"Vzz_1e21_V_per_m2": 2.68, "asymmetry": 0.89, "isotope": "51V", "quadrupole_coupling_size_MHz": 3.37, "highest_NQR_line_MHz": 0.661}, "W": {"Vzz_1e21_V_per_m2": -5.89, "asymmetry": 0.78}, "Ni": {"Vzz_1e21_V_per_m2": -2.41, "asymmetry": 0.22, "isotope": "61Ni", "quadrupole_coupling_size_MHz": 9.42, "highest_NQR_line_MHz": 4.75}, "Ir": {"Vzz_1e21_V_per_m2": -11.8, "asymmetry": 0.58, "Vzz_axis": "along c", "isotope": "191Ir", "quadrupole_coupling_size_MHz": 233, "highest_NQR_line_MHz": 123}}}, "ground_state": {"method": "r²SCAN", "program": "our DFT code", "energy_above_hull_meV_per_atom": 57, "magnetic_order": "none"}, "notes_on_the_results": {"notes": ["By Löwdin's projections in our DFT code, Ir's d orbitals hold 7.92 electrons, and dxy + dx²−y² − (dxz + dyz)/2 − dz² is +0.05, with z along the axis of Vzz. These counts move charge from anions to cations, so they compare only between sites with like neighbours, and to about 0.03 electron. A positive imbalance makes Vzz more positive, but uneven p orbitals, which aren't counted, often outweigh it.", "The gradient at Ir is less sure than the known error says.", "The gradient at Ni is less sure than the known error says. In our repeats of gradients over 0.3 × 10²¹ V/m² that passed our other checks, our DFT code's and VASP's sizes differed by over a quarter at 17 of 48 sites of Ni, against 4% of the sites of most other elements.", "At V, W and Ni, a coarser mesh of k-points may change the gradient by up to a quarter, or by 0.04 × 10²¹ V/m² where it is small.", "Where the asymmetry is near 1, Vzz's sign and axis say little."]}, "run_times": {"this_property": ["Our DFT code, r²SCAN single point with electric field gradients (4 atoms, 18,480 k-points): 1.9 min on 4 vCPUs (Intel Xeon).", "Our DFT code, r²SCAN single point with electric field gradients on a coarser k-mesh as a check (4 atoms, 7,200 k-points): 39 s on 4 vCPUs (Intel Xeon).", "Our DFT code, r²SCAN single point (4 atoms, 4,004 k-points): 39 s on 4 vCPUs (AMD EPYC).", "Together these used 13 vCPU-minutes."]}}